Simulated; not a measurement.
{"formula": "Zn2SeS", "space_group": "P3m1", "property": "point defect", "of": {"defect": "Se on S's site"}, "method": {"name": "r²SCAN supercell at one k-point, searched from several starting structures in PBEsol, corrected for its size, and set against HSE06's band edges", "program": "VASP 6.6.1, with our DFT code for the band edges and the permittivity, and pydefect 0.10.1 for the correction", "known_error": "This sort of defect wasn't checked systematically, but donors' levels deeper than 0.1 eV were 0.4 eV from measured ones on average, and anion vacancies' 0.6 eV; formation energies were 0.5 eV off for Schottky and Frenkel pairs, nearly all in halides, and a like calculation of neutral oxygen vacancies was 0.8 eV off."}, "notes": ["Charges from +2 to −2 were calculated, in a supercell of 48 atoms whose images lie 10.1 Å apart. There, at one mean-value k-point, away from Γ, VASP relaxed 14 defect structures with PBEsol, and then, with r²SCAN, the best at each charge that the defect held. A relaxation stops, often at its first step in the second functional, once it is predicted to gain under 4 meV more in the first or 8 meV in the second, and that gain is counted. One that runs out of steps may have up to 50 meV left. The size correction (after Kumagai and Oba) uses a static permittivity of 8.7 to 9.2 by axis.", "An electron that might trap itself beside it wasn't sought. Only the nearest neighbours are listed, so longer bonds may be left out. HSE06 often makes so wide a gap too narrow, by a few tenths of an eV or, in the widest, by over 2 eV, so levels may lie further from one edge or both than is given, and one just inside the true gap may be missed. The edges' error also passes into the formation energies of charged states, and of those with a shallow or localised carrier.", "The remaining notes are on the crystal's structure and ground state.", "The gap in r²SCAN is typically 20 to 30% too narrow, by our tests."], "caution": "Some of these results are doubtful; see the notes after them.", "values": {"host_band_gap_eV": 2.66, "stable_charges": [0], "transition_levels": [], "formation_energy_with_fermi_level_at_valence_band_top_eV": {"0": -0.01}, "formation_energy_with_fermi_level_in_mid_gap_eV": -0.01, "growth_for_these_energies": {"favours_the_defect": "most", "chemical_potentials_from_elements_at_0_K_eV": {"Se": 0.0, "S": -0.26}, "in_equilibrium_with": ["the phases into which the crystal would decompose, in its place", "solid ZnSe from the Materials Project"]}}, "structure": {"cell": {"a": 3.903, "c": 6.411}, "sites": [["Zn", "1a", 0, 0, 0], ["Zn", "1b", "1/3", "2/3", 0.4775], ["Se", "1a", 0, 0, 0.6166], ["S", "1b", "1/3", "2/3", 0.1136]], "relaxed_in": "r²SCAN", "starting_structure": "a calculated one from the Open Quantum Materials Database"}, "ground_state": {"method": "r²SCAN", "program": "our DFT code", "energy_above_hull_meV_per_atom": 16, "magnetic_order": "none"}, "notes_on_the_results": {"notes": ["Aligned by the mean electrostatic potential, HSE06's valence-band top lies 0.36 eV below r²SCAN's, and its conduction-band bottom 0.21 eV above r²SCAN's, whose gap is 2.08 eV with the supercell's settings. Unless it is said below, a deep level stays put while those edges move, so its depth changes by that edge's shift.", "The defect is neutral at every Fermi level, with no level in the gap.", "At a charge of 0, it has 4 Zn at 2.43 to 2.46 Å, where S had 4 Zn at 2.33 to 2.37 Å.", "These energies put the crystal 16 meV per atom above its competing phases of other formulas, which is within the functional's error, so it is taken as level with them, which narrows the chemical potentials' range or fixes them.", "With the Fermi level at the valence-band top, the formation energy is 1.45 eV at a charge of +2. By these runs that charge is never stable, and in a larger cell the defect may not keep it.", "When neutral it costs about nothing, so it mixes freely with the host.", "The remaining notes are on the crystal's structure and ground state.", "Another structure of this formula, one from the Materials Project in space group P-4m2, lies 6 meV per atom below the crystal."]}, "run_times": {"this_property": ["Our DFT code, r²SCAN single point (4 atoms, 144 k-points): 4 s on 4 vCPUs (AMD EPYC).", "Our DFT code, HSE06 single point (4 atoms, 144 k-points): 11 s on 16 vCPUs (AMD EPYC).", "Our DFT code, r²SCAN single point with band energies (4 atoms, 288 k-points, bands at 4 k-points): 7 s on 4 vCPUs (AMD EPYC).", "Our DFT code, r²SCAN DFPT Γ-point phonons, permittivity and Born charges with their ground state (4 atoms, 240 k-points, further k-points of its own for the field's response): 36 s on 4 vCPUs (AMD EPYC).", "pydefect, finite-size charge corrections, 14 runs: 2 to 4 s each on 4 vCPUs (AMD EPYC), summing to 41 s.", "Its runs, timed or not, include those on the perfect crystal, and any on an element, but not those behind its hull of competing phases."]}}